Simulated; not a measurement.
{"material": "amorphous Si₇₀B₃₀ oxide", "nominal_atomic_percent": {"B": 10.53, "O": 64.91, "Si": 24.56}, "how_its_cells_were_made": "The learned potential PET-MAD-S 1.6 cooled 6 melts of about 98 atoms (starting temperature 4400 to 4500 K) at 120 K/ps, with its pressure corrected to DFT's, to 45% of their starting temperature, and then to 300 K in a few ps. VASP, in r²SCAN+rVV10 without spin, then relaxed each glass's atoms and volume at 0 K. Springs kept the hot anions from pairing. So fast a quench leaves more disorder than a real glass has, and the composition may really crystallise or unmix.", "caution": "Some of these results are doubtful; see the notes after them.", "cells": 6, "density": {"method": "The volume that VASP's r²SCAN+rVV10 gave after the learned potential's quench.", "known_error": "It was 4% from the measured density (root mean square) in 45 oxide glasses and dense films.", "g_per_cm3": 2.13}, "thermal_conductivity": {"method": "Calculated by the harmonic theory of Allen and Feldman, in r²SCAN+rVV10 without spin, by our plane-wave PAW DFT code. That relaxed each cell's atoms again at its volume, to 0.003 eV/Å, and found its force constants by perturbation theory, at 500 eV and Γ. They were interpolated to 4×4×4 wavevectors, with the long-ranged forces of the Born charges. A mode's diffusivity sums its couplings to the others by the heat flux, and we gave that sum's delta function a Gaussian's standard deviation of 1.6 to 1.7 meV, which is four spacings of the lower half of the modes. The modes have Bose–Einstein statistics, and the structure is frozen at every temperature. Anharmonicity, the long free paths of sound waves, any electrons' heat and a film's interfaces are left out.", "known_error": "It usually reads low, and it failed its check on films. For about 55 bulk oxide glasses at room temperature, it gave a median 0.8 of the measured value, and 0.65 to 1.1 for eight in ten. About a quarter of those were measured as diffusivities, which we multiplied by our own heat capacities. For 19 oxide and nitride films the median was 0.8 too, but that range was 0.5 to 1.6, and it predicted the changes between one laboratory's films no better than assuming none. In–Zn and In–Ga–Zn oxides read 0.45 to 0.75, and no oxide of Hf or Zr could be checked. Other temperatures are nearly unchecked, and the cold values can be much lower still, as Si₃N₄'s was at 100 K.", "numerical_tests": "In tests on three to fourteen oxide cells each, other k-points, a higher cutoff or HSE06 moved the value at 300 K by under 2%. Twice the atoms moved Al₂O₃'s by 2%, and SiO₂'s by −1 ± 8%. VASP's force constants, with our own sum, agreed within 3% in two cells.", "cautions": ["Some of these results are doubtful; see the notes after them."], "at_300_k_w_per_m_k": 0.787, "its_standard_error_over_the_cells": 0.03, "by_cell_at_300_k_w_per_m_k": {"1": 0.807, "2": 0.708, "3": 0.873, "4": 0.752, "5": 0.869, "6": 0.713}, "thermal_diffusivity_at_300_k_mm2_per_s": 0.482, "by_temperature_w_per_m_k": {"100 K": 0.391, "150 K": 0.54, "200 K": 0.647, "250 K": 0.726, "300 K": 0.787, "400 K": 0.873, "500 K": 0.929, "600 K": 0.967}, "notes_on_the_results": {"cautions": ["In cell 6, some interpolated modes away from Γ are imaginary, and are left out."]}}, "minimum_thermal_conductivity": {"method": "Cahill and Pohl's formula, for comparison, with the speeds of sound from Voigt's averages of VASP's r²SCAN+rVV10 elastic constants. For those a learned potential proposed how the ions follow a strain.", "known_error": "For about 75 oxides and nitrides, the value at 300 K was a median 1.0 times the measured one, and 0.7 to 1.6 for eight in ten. Such cells' Young's moduli average about a fifth under the measured ones, so the speeds are probably a tenth low.", "longitudinal_and_transverse_speeds_km_per_s": [5.26, 3.19], "at_300_k_w_per_m_k": 0.98, "at_high_temperature_w_per_m_k": 1.1}, "thermodynamics": {"method": "Our harmonic sums over the same r²SCAN+rVV10 modes of our DFT code, at constant volume.", "known_error": "They weren't checked against measurements. They leave out anharmonicity, expansion, the glass transition and the configurational entropy.", "heat_capacity_j_per_g_k": {"100 K": 0.28, "150 K": 0.429, "200 K": 0.559, "250 K": 0.67, "300 K": 0.765, "400 K": 0.917, "500 K": 1.02, "600 K": 1.1}, "vibrational_entropy_at_300_k_j_per_k_and_mole_of_atoms": 13.9, "zero_point_energy_mev_per_atom": 112.0}, "vibrations": {"method": "Our sums over the same harmonic r²SCAN+rVV10 modes and Allen–Feldman diffusivities of our DFT code, with the cells pooled. A participation ratio is 1 where all atoms share a mode's energy equally.", "known_error": "They weren't checked against measurements. In four cells of various glasses, VASP's wavenumbers agreed within about 5 cm⁻¹ (root mean square). So small a cell describes the lowest band poorly, and overstates a localised mode's participation ratio.", "columns": ["per cent of the modes", "their mean diffusivity in mm²/s", "per cent of the conductivity at 300 K", "their mean participation ratio at Γ", "per cent of the infrared intensity at Γ, by the Born charges of every cell"], "by_wavenumber_per_cm": {"0 to 100": [7.1, 0.785, 20.3, 0.42, 0.0], "100 to 200": [10.6, 0.679, 25.2, 0.46, 0.1], "200 to 300": [10.3, 0.557, 18.8, 0.46, 0.5], "300 to 400": [11.5, 0.458, 15.3, 0.46, 2.6], "400 to 500": [10.6, 0.329, 8.9, 0.43, 7.2], "500 to 600": [5.5, 0.241, 2.8, 0.36, 2.7], "600 to 700": [6.7, 0.281, 3.2, 0.26, 3.3], "700 to 800": [5.8, 0.308, 2.5, 0.31, 2.8], "800 to 900": [5.7, 0.153, 1.0, 0.21, 4.3], "900 to 1000": [4.4, 0.067, 0.2, 0.11, 7.2], "1000 to 1100": [6.6, 0.156, 0.6, 0.16, 28.3], "1100 to 1200": [6.7, 0.231, 0.7, 0.2, 14.9], "1200 to 1300": [2.1, 0.161, 0.1, 0.09, 5.2], "1300 to 1400": [3.4, 0.195, 0.2, 0.1, 12.2], "1400 to 1500": [2.4, 0.248, 0.1, 0.09, 7.6], "1500 to 1600": [0.2, 0.105, 0.0, 0.03, 0.6], "1600 to 1700": [0.1, 0.001, 0.0, 0.03, 0.0], "2000 to 2100": [0.1, 0.006, 0.0, 0.02, 0.4]}}, "dielectric_response": {"method": "Perturbation theory in r²SCAN+rVV10 by our DFT code, on a shifted 2×2×2 mesh, with the ions' part from the harmonic modes at Γ. One soft mode can dominate that part in a cell, so these are medians over every cell.", "known_error": "These weren't themselves checked against measurements. In 356 oxide cells both constants were a median 2% above those of a method in VASP, whose static constant erred by about 25% against measured oxides. That one was 1.6 to 1.8 times too high for five of nine films with much La or Zr, and only 0.4 to 0.6 of the four highest measured constants, those of Nb₂O₅, SrTa₂O₆, LaLuO₃ and a bismuth borate.", "electronic_dielectric_constant": 2.13, "static_dielectric_constant": 3.66, "mean_born_charges_e": {"B": 2.15, "O": -1.58, "Si": 3.25}}, "notes_on_the_results": {"caution": ["In these cells, as last relaxed in r²SCAN+rVV10 by our DFT code, boron has only two neighbours within 2 Å at 2 of 62 sites. The learned potential's fast quench often leaves such atoms, which a real glass needn't have. In r²SCAN+rVV10, cells with them typically have a harmonic mode at 1,800 to 2,100 cm⁻¹, which cells without them lack."]}, "run_times": ["r²SCAN+rVV10 relaxation, perturbation theory with a field and Allen–Feldman sums in our DFT code, 6 runs (97 to 102 atoms): 361 to 474 s each on 16 vCPUs (AMD EPYC)."]}